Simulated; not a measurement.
{"material": "P-6m2 NbN(10-10) on P6₃/mmc AuSn(10-10)", "family": "joints between two conductors", "design": {"substrate": "AuSn", "film": "NbN P-6m2", "fit": 1}, "method": "One abrupt interface between two stoichiometric slabs in vacuum, at 0 K, with the film strained to the substrate. Indices are on the axes of each space group's standard setting. Each crystal was relaxed beforehand in r²SCAN+rVV10 in VASP. The learned potential PET-MAD ranked its faces and endings, and with D3 chose the arrangement, and but for magnetic metals and some other magnets set the film's thinning and inner displacements and each slab's far face, which DFT holds as they are. r²SCAN+rVV10 in our DFT code (PAW, 480 eV, dipole correction) relaxed up to 6 Å on each side of the interface, and the same atoms of each slab alone, for up to three pairs of endings. The values are those of the pair with the highest work of separation less the cost of its two cuts, which is the potential's less what the bare slabs gain in DFT.", "check_against_measurements": {"summary": "The works were compared with published values for 30 pairs. The 6 pairs of solid elements, whose values rest on estimated surface energies, were 0.27 J/m² off (root mean square), but the 24 of a metal on a carbide, nitride or boride, mostly measured as liquid drops and then raised by 28% (the median by which the solid metals' calculated surface energies exceed their liquids' measured surface tensions), were 1.3 J/m² too high on average, and their differences hardly beat predicting none (1.15 against 1.26 J/m²). The work functions of 41 faces, nearly all of elements, were 0.31 eV off, and 0.11 eV too low on average. Works between other compounds, and the distance, are unchecked. About a fifth of the library was added after this comparison: most of its magnets, ordered alloys and semimetals, every crystal of over 24 atoms, and those with Pr, Nd or a noble gas.", "properties": {"work of separation": {"bar": "missed, with an error in a change of 1.18 J/m², against a bar of 0.45 and 1.44 for predicting no change", "least_change_taken_as_resolved": "1.45 J/m²"}, "contact potential": {"bar": "missed, with an error in a change of 0.41 eV, against a bar of 0.30 and 0.82 for predicting no change", "least_change_taken_as_resolved": "0.45 eV"}}}, "warnings": ["Nothing tests how far the two crystals would react in time, or whether this interface could be grown. Other faces, endings or oxygen contents can give very different values."], "substrate": {"formula": "AuSn", "space_group": "P6_3/mmc", "lattice_lengths_A": [4.334, 4.334, 5.586], "face": "(10-10)", "cells_in_the_ending": 1, "outer_planes_before_relaxing": "Sn, Au₂ at 1.3 Å, Sn at 2.5 Å", "on_the_relaxed_bare_face": "each element's outermost atom lies at a depth of 0.0 Å for Sn and 1.2 Å for Au", "bare_work_function_eV": 4.37}, "film": {"formula": "NbN", "space_group": "P-6m2", "lattice_lengths_A": [2.948, 2.948, 2.873], "face": "(10-10)", "cells_in_the_ending": 1, "outer_planes_before_relaxing": "N, Nb at 0.9 Å, N at 2.6 Å", "on_the_relaxed_bare_face": "each element's outermost atom lies at a depth of 0.0 Å for N and 0.6 Å for Nb", "note": "The lattice lengths are the unstrained crystal's, and the bare levels the strained film's.", "bare_work_function_eV": 5.55}, "fit": "6 cells of NbN(10-10) on 2 of AuSn(10-10), with [0001] along [0001], in 48.4 Å² and 92 atoms; the film is strained by −2.0% and −2.8% in the plane and +1.3% along its normal", "values": {"work_of_separation_J_per_m2": 0.88, "shortest_distance_across_A": 2.22, "contact_potential_eV": 1.18}, "standard_errors": {}, "definitions": {"work_of_separation_J_per_m2": "The energy to part the interface into two relaxed slabs, with the film still strained.", "shortest_distance_across_A": "The shortest distance between an atom of the substrate and one of the film.", "contact_potential_eV": "The film's work function less the substrate's, on the bare faces that join."}, "search": ["the learned potential PET-MAD, with D3's dispersion, relaxed 32 placings, and has a work of separation of 1.00 J/m² for this one", "AuSn ends, before relaxing and in one cell of its face, in Sn, Au₂ at 1.3 Å, Sn at 2.5 Å", "NbN ends, before relaxing and in one cell of its face, in N, Nb at 0.9 Å, N at 2.6 Å"], "other_endings": [], "bonding": "shortest distance across 2.22 Å (N–Sn, the film's atom first); contacts within 1.17 times their covalent radii and 0.7 Å of both atoms' shortest: N–Sn 4.1 per nm² at 2.22 Å", "structure": {"cell_A": [[0.0, 5.586, 0.0], [-8.669, 0.0, 0.0], [0.0, 0.0, 40.32]], "symbols": "Sn Au Au Sn Sn Au Au Sn Sn Au Au Sn Sn Au Au Sn Sn Au Au Sn Sn Au Au Sn Sn Au Au Sn Sn Au Au Sn Nb N Nb N Nb N Nb N Nb N Nb N Nb N Nb N Nb N Nb N Nb N Nb N Nb N Nb N Nb N Nb N Nb N Nb N Nb N Nb N Nb N Nb N Nb N Nb N Nb N Nb N Nb N Nb N Nb N Nb N", "substrate_atoms": 32, "positions_from_the_learned_potential_A": [[-4.31, 1.4, 6.92], [-2.15, 5.58, 8.07], [-2.15, 2.8, 8.06], [-8.65, 4.19, 9.18], [-2.17, 1.4, 10.56], [-4.33, 0.0, 11.72], [-4.33, 2.79, 11.72], [-2.17, 4.19, 12.97], [-4.33, 1.4, 14.22], [-2.19, 0.0, 15.45], [-2.19, 2.78, 15.45], [-0.0, 4.19, 16.52], [-2.24, 1.39, 17.96], [-4.34, 0.01, 19.27], [-4.34, 2.77, 19.27], [-2.05, 4.18, 20.13], [-8.65, 1.4, 6.92], [-6.48, 5.58, 8.07], [-6.48, 2.8, 8.06], [-4.32, 4.19, 9.18], [-6.5, 1.4, 10.56], [-8.67, 0.0, 11.72], [-8.67, 2.79, 11.72], [-6.5, 4.19, 12.97], [-8.67, 1.4, 14.22], [-6.48, 0.0, 15.45], [-6.48, 2.79, 15.45], [-4.33, 4.19, 16.7], [-6.44, 1.39, 17.96], [-0.01, 0.03, 18.99], [-0.01, 2.75, 18.99], [-6.63, 4.18, 20.13], [-2.88, 5.58, 33.4], [-4.33, 1.38, 32.51], [-4.33, 5.57, 30.82], [-5.77, 1.38, 29.94], [-2.88, 5.57, 28.22], [-4.32, 1.38, 27.35], [-4.33, 5.57, 25.64], [-5.77, 1.38, 24.78], [-5.76, 0.0, 23.04], [-4.33, 1.38, 22.4], [-8.66, 5.58, 33.4], [-1.44, 1.38, 32.51], [-1.44, 5.57, 30.82], [-2.89, 1.38, 29.94], [-8.66, 5.57, 28.22], [-1.44, 1.38, 27.35], [-1.43, 5.57, 25.63], [-2.88, 1.38, 24.78], [-2.9, 0.0, 23.04], [-1.45, 1.38, 22.34], [-5.77, 5.58, 33.4], [-7.22, 1.38, 32.51], [-7.22, 5.57, 30.82], [-8.66, 1.38, 29.94], [-5.77, 5.57, 28.22], [-7.21, 1.38, 27.35], [-7.22, 5.57, 25.63], [-8.66, 1.38, 24.75], [-8.66, 0.02, 22.99], [-7.21, 1.38, 22.35], [-2.88, 2.78, 33.4], [-4.33, 4.18, 32.51], [-4.33, 2.78, 30.82], [-5.77, 4.18, 29.94], [-2.88, 2.78, 28.22], [-4.32, 4.17, 27.35], [-4.33, 2.78, 25.64], [-5.78, 4.17, 24.77], [-5.75, 2.76, 23.04], [-4.33, 4.18, 22.37], [-8.66, 2.78, 33.4], [-1.44, 4.18, 32.51], [-1.44, 2.78, 30.82], [-2.89, 4.18, 29.94], [-8.66, 2.78, 28.22], [-1.44, 4.17, 27.35], [-1.43, 2.78, 25.63], [-2.88, 4.17, 24.77], [-2.9, 2.76, 23.04], [-1.46, 4.17, 22.26], [-5.77, 2.78, 33.4], [-7.22, 4.18, 32.51], [-7.22, 2.78, 30.82], [-8.66, 4.18, 29.94], [-5.77, 2.78, 28.22], [-7.21, 4.17, 27.35], [-7.22, 2.78, 25.63], [-8.66, 4.18, 24.73], [-8.66, 2.75, 23.0], [-7.19, 4.17, 22.26]], "relaxed_positions_A": [[-4.31, 1.4, 6.92], [-2.15, 5.58, 8.07], [-2.15, 2.8, 8.06], [-8.65, 4.19, 9.18], [-2.17, 1.4, 10.56], [-4.33, 0.0, 11.72], [-4.33, 2.79, 11.72], [-2.17, 4.19, 12.97], [-4.33, 1.4, 14.22], [-2.19, 0.01, 15.45], [-2.18, 2.78, 15.45], [-0.0, 4.19, 16.53], [-2.21, 1.39, 17.99], [-4.34, 0.01, 19.22], [-4.34, 2.78, 19.21], [-2.06, 4.18, 20.17], [-8.65, 1.4, 6.92], [-6.48, 5.58, 8.07], [-6.48, 2.8, 8.06], [-4.32, 4.19, 9.18], [-6.5, 1.4, 10.56], [-8.67, 0.0, 11.72], [-8.67, 2.79, 11.72], [-6.5, 4.19, 12.97], [-8.67, 1.4, 14.22], [-6.48, 0.01, 15.45], [-6.48, 2.78, 15.45], [-4.33, 4.19, 16.66], [-6.46, 1.39, 17.99], [-0.0, 0.03, 19.05], [-0.0, 2.76, 19.04], [-6.6, 4.18, 20.17], [-2.89, 5.58, 33.44], [-4.33, 1.38, 32.55], [-4.33, 5.57, 30.86], [-5.78, 1.38, 29.98], [-2.89, 5.57, 28.26], [-4.33, 1.38, 27.39], [-4.33, 5.57, 25.68], [-5.78, 1.38, 24.82], [-5.76, 0.0, 23.09], [-4.33, 1.38, 22.47], [-8.67, 5.58, 33.44], [-1.44, 1.38, 32.55], [-1.44, 5.57, 30.86], [-2.89, 1.38, 29.98], [-8.67, 5.57, 28.26], [-1.44, 1.38, 27.39], [-1.43, 5.57, 25.67], [-2.88, 1.38, 24.82], [-2.9, 0.0, 23.09], [-1.45, 1.38, 22.42], [-5.78, 5.58, 33.44], [-7.22, 1.38, 32.55], [-7.22, 5.57, 30.86], [-8.67, 1.38, 29.98], [-5.78, 5.57, 28.26], [-7.22, 1.38, 27.39], [-7.23, 5.57, 25.67], [-8.66, 1.38, 24.79], [-8.66, 0.01, 23.03], [-7.21, 1.38, 22.42], [-2.89, 2.78, 33.44], [-4.33, 4.18, 32.55], [-4.33, 2.78, 30.86], [-5.78, 4.18, 29.98], [-2.89, 2.78, 28.26], [-4.33, 4.18, 27.39], [-4.33, 2.78, 25.68], [-5.78, 4.18, 24.81], [-5.76, 2.77, 23.08], [-4.33, 4.18, 22.44], [-8.67, 2.78, 33.44], [-1.44, 4.18, 32.55], [-1.44, 2.78, 30.86], [-2.89, 4.18, 29.98], [-8.67, 2.78, 28.26], [-1.44, 4.18, 27.39], [-1.43, 2.78, 25.67], [-2.88, 4.18, 24.81], [-2.9, 2.77, 23.09], [-1.46, 4.18, 22.31], [-5.78, 2.78, 33.44], [-7.22, 4.18, 32.55], [-7.22, 2.78, 30.86], [-8.67, 4.18, 29.98], [-5.78, 2.78, 28.26], [-7.22, 4.18, 27.39], [-7.23, 2.78, 25.67], [-8.66, 4.18, 24.76], [-8.66, 2.76, 23.03], [-7.2, 4.18, 22.31]], "largest_force_eV_per_A": 0.036}, "run_times": ["structure search with the learned potential PET-MAD and D3 (92 atoms): 135 s on 16 vCPUs (AMD EPYC).", "r²SCAN+rVV10 relaxation of a slab in our DFT code, 3 runs (32 to 92 atoms): 38 to 164 s each on 16 vCPUs (AMD EPYC, Intel Xeon).", "r²SCAN+rVV10 single point of a slab in our DFT code, 3 runs (32 to 92 atoms): 45 to 235 s each on 16 vCPUs (AMD EPYC)."]}